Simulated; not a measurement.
{"formula": "Y2Pd2Sn", "space_group": "Cmmm", "property": "relaxed structure and formation energy", "method": {"name": "r²SCAN", "program": "dft", "known_error": "On alloys and other crystals with few anions or none in our tests, it missed measured formation enthalpies by 0.05 eV per atom and volumes by 1.5% on average. Its competing phases and elements may have used any of our builds. Put on one zero, their energies agreed within 0.13 meV per atom in nine of ten, but about one magnetic run in fifty ended in another state."}, "notes": ["A learned potential took the relaxation's first steps, and DFT finished it. No distortion of lower symmetry was looked for, except any that an order of spins or orbitals brings, so the crystal may be unstable against one.", "The values with spin–orbit coupling rest on a further run, with no atom moved. All the others leave it out.", "The hull is built from a list of measured and predicted phases of these elements, in the same method. Most of those were relaxed by a learned potential and then loosely by DFT, which in a few left the potential's cell as it was.", "In our tests the cohesive energies of 22 transition metals missed by 0.4 eV per atom on average, and a compound carries its elements' errors in proportion.", "The states at the Fermi level are averaged over about 0.1 eV.", "The formation energy is relative to hcp Y (ferromagnetic in r²SCAN, unlike the real metal; the moments lower that metal by about 40 meV per Y atom), fcc Pd (ferromagnetic in r²SCAN, unlike the real metal; the moments lower that metal by about 10 meV per Pd atom) and grey Sn.", "r²SCAN puts grey tin, the reference for Sn, about 0.1 eV per atom too far below white tin, the metal (against the real difference in Mehl et al., arXiv:2010.07168). So a metal's formation energy can be about 0.1 eV too high for each Sn atom, as our fit to measured intermetallics also finds, with a wide scatter. That changes its energy above the hull only where elemental Sn is a competing phase."], "values": {"formation_energy_eV_per_atom": -0.946, "energy_above_hull_meV_per_atom": 17, "cohesive_energy_eV_per_atom": 4.89, "band_gap_eV": 0.0, "states_at_fermi_level_per_eV_per_atom": 0.44, "unenhanced_sommerfeld_coefficient_mJ_per_K2_per_mol_of_atoms": 1.04, "density_g_per_cm3": 7.59, "volume_Å3_per_atom": 22.27, "magnetic_order": "none", "formation_energy_with_spin_orbit_eV_per_atom": -0.943, "band_gap_with_spin_orbit_eV": 0.0, "states_at_fermi_level_with_spin_orbit_per_eV_per_atom": 0.44, "dimensions_of_bonding": 3, "is_polar": false, "nearest_neighbours_Å": {"Pd–Pd": 2.74, "Pd–Sn": 2.77, "Y–Pd": 2.92}, "neighbours": {"Y": "6 Pd (4 at 2.92 and 2 at 3.15 Å), 4 Sn at 3.38 Å and 2 Y at 3.59 Å", "Pd": "2 Pd at 2.74 Å, 1 Sn at 2.77 Å and 6 Y (4 at 2.92 and 2 at 3.15 Å)", "Sn": "2 Pd at 2.77 Å (180° apart), 8 Y at 3.38 Å and 2 Sn at 3.59 Å [distorted cuboctahedron]"}, "lowest_mixture_of_other_formulas": [{"formula": "YPdSn", "space_group": "Pnma", "share_of_atoms": 0.6, "formation_energy_eV_per_atom": -0.989, "structure_is_from": "the Materials Project"}, {"formula": "YPd", "space_group": "Cmcm", "share_of_atoms": 0.4, "formation_energy_eV_per_atom": -0.921, "structure_is_from": "the Materials Project"}], "energy_above_that_mixture_meV_per_atom": 16}, "structure": {"cell": {"a": 4.269, "b": 14.526, "c": 3.592}, "sites": [["Y", "4i", 0, 0.1314, 0], ["Pd", "4j", 0, 0.3093, 0.5], ["Sn", "2c", 0.5, 0, 0.5]], "relaxed_in": "r²SCAN", "before_relaxation": {"source": "a calculated one from the Alexandria database", "space_group": "Cmmm", "cell": {"a": 4.347, "b": 14.552, "c": 3.579}, "sites": [["Y", "4i", 0, 0.1315, 0], ["Pd", "4j", 0, 0.3088, 0.5], ["Sn", "2c", 0.5, 0, 0.5]]}}, "notes_on_the_results": {"notes": ["The crystal lies 17 meV per atom above another structure of this formula, one built by analogy with a form of Ce₂Pd₂Sn, in space group P4/mbm. That structure has a formation energy of −0.963 eV per atom and 21.9 Å³ per atom, and is listed with 10 atoms in its primitive cell. On its own mesh of k-points, that structure's gap is zero in r²SCAN.", "No lower state came from starting with parallel spins."]}, "run_times": {"relaxation_and_ground_state": ["The learned potential PET-MAD, first guess at the structure, which DFT may not use (5 atoms): 12 s on 4 vCPUs (Intel Xeon).", "r²SCAN single point, 5 runs (5 atoms): from 5 s (270 k-points, light settings) to 11 s (270 k-points, spin-polarised, light settings) on 4 vCPUs (AMD EPYC), summing to 41 s.", "r²SCAN relaxation (5 atoms, 336 k-points, 6 steps): 18 s on 4 vCPUs (AMD EPYC).", "r²SCAN single point with band energies (5 atoms, 384 k-points, bands at 334 k-points): 25 s on 4 vCPUs (AMD EPYC).", "r²SCAN single point with density of states (5 atoms, 160 k-points, 1,280-point k-mesh for the density of states): 23 s on 4 vCPUs (AMD EPYC).", "r²SCAN+SOC single point with density of states (5 atoms, 160 k-points, 1,280-point k-mesh for the density of states): 18 s on 16 vCPUs (AMD EPYC).", "Together these used 13 vCPU-minutes."]}}